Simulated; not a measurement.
{"formula": "AgI", "space_group": "P4/nmm", "property": "orbital make-up of the electronic states", "method": {"name": "r²SCAN+rVV10, with Löwdin's projections of the states", "program": "our DFT code", "known_error": "In our tests on 61 crystals, our DFT code and VASP agreed within 0.05 eV on a centre and 1 point on a share nine times in ten, but another choice of orbitals often changes a share by 10 to 60% of itself, and typically moves a centre by 0.1 eV, or by 0.3 for an early metal's d and 0.7 for a metal's p."}, "notes": ["Our DFT code projects the states on free atoms' orbitals, made orthogonal by Löwdin's method, and our own script averages over energy, so counts and shares are approximate.", "A shell's centre is the mean energy of the middle 80% of its filled states, over all its element's atoms, and its marks are the means around their 10% and 90% points. Its count includes its share of the bonds, so a formally empty shell has one too.", "Energies are from the valence-band top, and states are counted down to −12 eV, or −17 for I 5p. A shell may have gaps between its marks, so its centre is a mean and needn't be a level. Weight in a distant band can pull a mark far out, and the centre too.", "The shares of the highest filled and the lowest empty state are means over any states that are degenerate with them. Those within 0.3 eV can differ, since a flatter band nearby can outweigh that state.", "These states are calculated without spin–orbit coupling, which would split I 5p.", "The remaining notes are on the crystal's structure and ground state.", "r²SCAN+rVV10 puts Cu's and Ag's filled d levels too high, so such a compound's gap is typically 1 to 2 eV too narrow, and can close.", "With spin–orbit coupling a gap in r²SCAN+rVV10 is usually too narrow, so it needn't be nearer the real one than the gap without."], "caution": "Some of these results are doubtful; see the notes after them.", "values": {"filled_shells": {"Ag 4d": {"electrons_per_atom": 9.9, "centre_eV": -3.45, "lower_mark_eV": -4.5, "upper_mark_eV": -1.7}, "I 5p": {"electrons_per_atom": 5.4, "centre_eV": -2.48, "lower_mark_eV": -4.5, "upper_mark_eV": -0.6}}, "shares_within_0.3_eV_of_the_valence_band_top_percent": {"I 5p": 77, "Ag 4d": 22, "the rest": 1}, "shares_within_0.3_eV_of_the_conduction_band_bottom_percent": {"I 5p": 27, "Ag 4d": 1, "the rest": 72}, "shares_of_the_highest_filled_state_percent": {"I 5p": 79, "Ag 4d": 21}, "shares_of_the_lowest_empty_state_percent": {"I 5p": 23, "Ag 4d": 1, "the rest": 76}}, "structure": {"origin_choice": 2, "cell": {"a": 4.394, "c": 6.44}, "sites": [["Ag", "2a", 0.75, 0.25, 0], ["I", "2c", 0.25, 0.25, 0.2912]], "relaxed_in": "r²SCAN+rVV10", "starting_structure": "a calculated one from the Materials Project"}, "ground_state": {"method": "r²SCAN+rVV10", "program": "our DFT code", "energy_above_hull_meV_per_atom": 0, "magnetic_order": "none"}, "notes_on_the_results": {"notes": ["The rest of the states lies in shells that aren't named, such as most elements' outer s, or in no orbital, as between the atoms. At the conduction-band bottom it is so large that the named shells are a poor description. Most metals' empty p shells aren't projected on, so their neighbours' counts and shares take in part of that weight."]}, "run_times": {"this_property": ["Our DFT code, r²SCAN+rVV10 single point with density of states (4 atoms, 144 k-points, 1,521-point k-mesh for the density of states): 18 s on 4 vCPUs (AMD EPYC)."]}}